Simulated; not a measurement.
{"formula": "BaSrCoWO6", "space_group": "R3m", "property": "orbital make-up of the electronic states", "method": {"name": "r²SCAN+U (U = 2.3 eV on Co and 3 eV on W), with Löwdin's projections of the states", "program": "our DFT code", "known_error": "In our tests on eleven compounds of Cr to Ni, VASP's U, which acts on other orbitals than our DFT code's, gave the d states 1 to 9 points more of the valence edge, in one made the lowest empty state another band's, and moved the d states' centre up by up to 0.4 eV and the anion's p down by up to 0.6 in the five where those were compared, while another choice of orbitals often changes a share by 10 to 60% of itself."}, "notes": ["Our DFT code projects the states on free atoms' orbitals, made orthogonal by Löwdin's method, and our own script averages over energy, so counts and shares are approximate.", "A shell's centre is the mean energy of the middle 80% of its filled states, over all its element's atoms, and its marks are the means around their 10% and 90% points. Its count includes its share of the bonds, so a formally empty shell has one too.", "What a shell has below the lowest energy that is counted, as in the 2s bands of N, O and F, is left out, so its count can be short.", "Energies are from the valence-band top, and states are counted down to −12 eV, or −17 for Ba 5p. A shell may have gaps between its marks, so its centre is a mean and needn't be a level. Weight in a distant band can pull a mark far out, and the centre too.", "The U lowers the filled states of the shell that it acts on and raises the empty ones, so these figures depend on its size.", "The shares of the highest filled and the lowest empty state are means over any states that are degenerate with them. Those within 0.3 eV can differ, since a flatter band nearby can outweigh that state.", "The rest of the states lies in shells that aren't named, such as most elements' outer s, or in no orbital, as between the atoms. Most metals' empty p shells aren't projected on, so their neighbours' counts and shares take in part of that weight.", "The empty d shells of Ba and Sr are projected on for the shares, and not for the counts.", "The d shells of Ba and Sr are wide enough to take in part of the neighbours' states, so their weight in the filled states can be too high.", "These states are calculated without spin–orbit coupling, which would split Ba 5p and W 5d.", "The remaining notes are on the crystal's structure and ground state.", "In our tests on oxides, the gap in r²SCAN with a U missed measured ones by 0.5 eV on average, and was about as often too wide as too narrow.", "r²SCAN+U can choose the wrong magnetic order, or give one to a crystal that really has none.", "With a U, an order of the d orbitals can distort a crystal far more than it really does."], "caution": "The crystal's structure or ground state is in some doubt; see the notes after the results.", "values": {"filled_shells": {"Ba 5p": {"electrons_per_atom": 5.9, "centre_eV": -10.84, "lower_mark_eV": -11.1, "upper_mark_eV": -8.9}, "Co 3d": {"electrons_per_atom": 7.2, "centre_eV": -2.54, "lower_mark_eV": -5.3, "upper_mark_eV": -0.2}, "W 5d": {"electrons_per_atom": 3.0, "centre_eV": -4.79, "lower_mark_eV": -6.0, "upper_mark_eV": -3.3}, "O 2p": {"electrons_per_atom": 5.1, "centre_eV": -2.83, "lower_mark_eV": -5.4, "upper_mark_eV": -1.0}}, "shares_within_0.3_eV_of_the_valence_band_top_percent": {"Co 3d": 66, "O 2p": 31, "W 5d": 1, "Ba 5d": 1, "the rest": 1}, "shares_within_0.3_eV_of_the_conduction_band_bottom_percent": {"W 5d": 40, "Co 3d": 36, "O 2p": 15, "Ba 5d": 3, "Sr 4d": 2, "the rest": 3}, "shares_of_the_highest_filled_state_percent": {"Co 3d": 65, "O 2p": 33, "Ba 5d": 1, "Sr 4d": 1, "the rest": 1}, "shares_of_the_lowest_empty_state_percent": {"Co 3d": 40, "W 5d": 35, "O 2p": 15, "Ba 5d": 3, "Sr 4d": 3, "the rest": 4}}, "structure": {"cell": {"a": 5.68, "c": 13.939}, "sites": [["Ba", "3a", 0, 0, 0], ["Sr", "3a", 0, 0, 0.4983], ["Co", "3a", 0, 0, 0.7494], ["W", "3a", 0, 0, 0.2495], ["O", "9b", 0.1591, 0.8409, 0.3295], ["O", "9b", 0.1741, 0.8259, 0.8365]], "relaxed_in": "r²SCAN+U (U = 2.3 eV on Co and 3 eV on W)", "starting_structure": "a calculated one from the Materials Project"}, "ground_state": {"method": "r²SCAN+U", "program": "our DFT code", "energy_above_hull_meV_per_atom": 12, "magnetic_order": "antiferromagnetic"}, "notes_on_the_results": {"notes": ["The highest energy at which Ba 5p holds most of the states is −10.50 eV, and the next band begins 4.00 eV above that.", "The remaining notes are on the crystal's structure and ground state.", "The crystal's structure is within 0.1 Å of space group F-43m.", "The crystal's relaxation began in space group F-43m with 10 atoms in the primitive cell, and didn't keep that symmetry.", "The electrons with a U may settle in several states, and this is the lowest that a search found in this cell."]}, "run_times": {"this_property": ["Our DFT code, r²SCAN+U single point with density of states, 2 runs (20 atoms, 108 k-points, 864-point k-mesh for the density of states, spin-polarised): 3.1 to 3.6 min each on 16 vCPUs (AMD EPYC).", "Of these, the runs added for the analysis of the shells (methods run: r²SCAN+U) used 50 vCPU-minutes.", "Of these, the runs added for the analysis of the band edges (methods run: r²SCAN+U) used 57 vCPU-minutes.", "A calculation may also rest on runs that weren't added for it."]}}